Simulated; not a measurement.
{"formula": "Ba2CeCdS5", "space_group": "Cmc2_1", "property": "electric field gradients and quadrupole couplings", "method": {"name": "r²SCAN+rVV10", "program": "dft", "known_error": "In our tests on 74 crystals, 83 quadrupole couplings of various elements lay typically 10% from the measured ones, and within 25% four times in five, though small ones can be far off."}, "notes": ["The gradients are for atoms at rest. Vzz is the tensor's principal value of largest size. A coupling is the size of eQVzz/h, for the isotope's tabulated quadrupole moment Q (Stone, IAEA, INDC(NDS)-0833, 2021). A site's number counts its element's sites in the structure's order.", "Spin–orbit coupling is left out, which can move the gradients at and beside Ce. In our tests it moved some heavy elements' by next to nothing, and Bi's in Bi₂Se₃ by over half.", "The remaining notes are on the crystal's structure and ground state.", "r²SCAN leaves the 4f electron of trivalent Ce at the Fermi level, which can make an insulator a metal. A partly filled 4f shell has several states in r²SCAN, and a calculation can end in one that is up to 0.1 eV per atom above the lowest."], "caution": "Some of these results are doubtful; see the notes after them.", "structure": {"cell": {"a": 4.214, "b": 17.79, "c": 12.829}, "sites": [["Ba", "4a", 0, 0.1086, 0], ["Ba", "4a", 0, 0.1278, 0.3772], ["Ce", "4a", 0, 0.2086, 0.6738], ["Cd", "4a", 0, 0.4596, 0.2336], ["S", "4a", 0, 0.0568, 0.6294], ["S", "4a", 0, 0.2866, 0.0357], ["S", "4a", 0, 0.3082, 0.3135], ["S", "4a", 0, 0.3575, 0.6849], ["S", "4a", 0, 0.4959, 0.914]], "relaxed_in": "r²SCAN+rVV10", "starting_structure": "a calculated one from the Alexandria database"}, "values": {"sites": {"Ba1": {"Vzz_1e21_V_per_m2": -8.55, "asymmetry": 0.75, "isotope": "137Ba", "quadrupole_coupling_size_MHz": 48.8, "highest_NQR_line_MHz": 26.6}, "Ba2": {"Vzz_1e21_V_per_m2": 5.79, "asymmetry": 0.32, "isotope": "137Ba", "quadrupole_coupling_size_MHz": 33.1, "highest_NQR_line_MHz": 16.8}, "Ce": {"Vzz_1e21_V_per_m2": 9.55, "asymmetry": 0.09}, "Cd": {"Vzz_1e21_V_per_m2": 16.7, "asymmetry": 0.42}, "S1": {"Vzz_1e21_V_per_m2": -4.61, "asymmetry": 0.96, "Vzz_axis": "towards a neighbouring Ce", "isotope": "33S", "quadrupole_coupling_size_MHz": 7.74, "highest_NQR_line_MHz": 4.42}, "S2": {"Vzz_1e21_V_per_m2": -1.54, "asymmetry": 0.28, "Vzz_axis": "along b", "isotope": "33S", "quadrupole_coupling_size_MHz": 2.58, "highest_NQR_line_MHz": 1.31}, "S3": {"Vzz_1e21_V_per_m2": 1.39, "asymmetry": 0.28, "Vzz_axis": "towards a neighbouring Cd", "isotope": "33S", "quadrupole_coupling_size_MHz": 2.33, "highest_NQR_line_MHz": 1.18}, "S4": {"Vzz_1e21_V_per_m2": -0.95, "asymmetry": 0.54, "Vzz_axis": "along a", "isotope": "33S", "quadrupole_coupling_size_MHz": 1.6, "highest_NQR_line_MHz": 0.838}, "S5": {"Vzz_1e21_V_per_m2": 8.16, "asymmetry": 0.07, "Vzz_axis": "towards a neighbouring Cd", "isotope": "33S", "quadrupole_coupling_size_MHz": 13.7, "highest_NQR_line_MHz": 6.85}}}, "ground_state": {"method": "r²SCAN+rVV10", "program": "dft", "energy_above_hull_meV_per_atom": 6, "magnetic_order": "none"}, "notes_on_the_results": {"notes": ["By Löwdin's projections, S1's p orbital along the axis of Vzz holds 1.62 electrons, and the two across it 1.63 each on average; S2's p orbital along the axis of Vzz holds 1.60 electrons, and the two across it 1.53 each on average; S5's p orbital along the axis of Vzz holds 1.57 electrons, and the two across it 1.66 each on average. These counts move charge from anions to cations, so they compare only between sites with like neighbours, and to about 0.03 electron. In our tests an imbalance of under 0.2 electron followed the gradient poorly.", "Where the asymmetry is near 1, Vzz's sign and axis say little.", "The remaining notes are on the crystal's structure and ground state.", "At its size, the gap in r²SCAN+rVV10 is typically 20 to 40% too narrow, by our tests, and can be under half the real one.", "Its Ce comes out tetravalent, with no moment, which is doubtful in a compound without N, O, F or Cl: in our tests Ce was trivalent in all 30 such compounds that had a gap and a measured structure, though most of their formulas ask for that. So the real crystal, if it exists, may have moments on Ce, and then a narrower gap or none, whatever the method's usual error."]}, "run_times": {"this_property": ["r²SCAN+rVV10 single point with electric field gradients (18 atoms, 96 k-points): 45 s on 16 vCPUs (AMD EPYC).", "r²SCAN+rVV10 single point (18 atoms, 96 k-points): 66 s on 16 vCPUs (Intel Xeon).", "Together these used 30 vCPU-minutes."]}}